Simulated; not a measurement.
{"formula": "La2Ag2In3", "space_group": "C2/m", "property": "Bader charges", "method": {"name": "r²SCAN, with Bader's analysis of the density", "program": "our DFT code", "known_error": "In our tests on over 100 crystals, our DFT code's and VASP's mean charges of an element differed by 0.01 e in the median, and by about 0.3 e at most, in perchlorates, where our DFT code's match a calculation with all the electrons."}, "notes": ["Sites are numbered by element in the order of the structure's list, and are given only where an element's atoms differ by 0.05 e or more.", "A Bader charge is not an oxidation state: in a salt it's usually smaller, and in an alloy it also counts how the atoms share the space.", "Our own script averages the atoms' charges, and gives any maximum of the density on a bond between two like atoms of a non-metal or metalloid to those atoms.", "Electrons between the atoms, as in an electride, count as an atom's unless the density has a maximum there."], "structure": {"cell": {"a": 11.242, "b": 4.755, "c": 7.305, "beta": 112.85}, "sites": [["La", "4i", 0.3469, 0, 0.2185], ["Ag", "4i", 0.3547, 0, 0.761], ["In", "2a", 0, 0, 0], ["In", "4i", 0.1066, 0, 0.4364]], "relaxed_in": "r²SCAN", "starting_structure": "a calculated one from the Alexandria database"}, "values": {"mean_charges_e": {"La": 1.36, "Ag": -0.82, "In": -0.36}, "charges_of_unlike_sites_e": {"In1": -0.53, "In2": -0.27}, "mean_basin_volumes_Å3": {"La": 25.3, "Ag": 25.1, "In": 26.4}}, "ground_state": {"method": "r²SCAN", "program": "our DFT code", "energy_above_hull_meV_per_atom": 75, "magnetic_order": "none"}, "run_times": {"this_property": ["Our DFT code, r²SCAN single point with Bader charges (7 atoms, 525 k-points): 24 s on 16 vCPUs (Intel Xeon)."]}}